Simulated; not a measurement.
{"formula": "K2SnI4", "space_group": "Cmmm", "property": "lattice thermal conductivity", "of": {"temperature_K": 300}, "method": {"name": "harmonic phonons by finite displacements in r²SCAN+rVV10", "program": "Our DFT code for the forces and phonopy 4.13 for the interpolation, with our own scripts for the force constants and sums", "known_error": "In our tests of r²SCAN, 11 of 136 crystals with a measured structure had an imaginary mode, and in 7 crystals whose lowest mode was at 20i to 73i cm⁻¹, VASP's lay within 9 cm⁻¹ of it."}, "notes": ["Wavevectors q are in the reciprocal axes of the conventional cell. After ≡ comes the shortest equivalent one.", "The values leave out spin–orbit coupling.", "The remaining notes are on the crystal's structure and ground state.", "The gap of a halide in r²SCAN+rVV10 is typically 25 to 35% too narrow, by our tests.", "With spin–orbit coupling a gap in r²SCAN+rVV10 is usually too narrow, so it needn't be nearer the real one than the gap without."], "caution": "Some of these results are doubtful; see the notes after them.", "values": {"conductivity_W_per_m_K": null}, "structure": {"cell": {"a": 10.074, "b": 13.812, "c": 4.685}, "sites": [["K", "4e", 0.25, 0.25, 0], ["Sn", "2c", 0.5, 0, 0.5], ["I", "4g", 0.2803, 0, 0], ["I", "4j", 0, 0.2684, 0.5]], "relaxed_in": "r²SCAN+rVV10", "starting_structure": "a calculated one from the Alexandria database"}, "ground_state": {"method": "r²SCAN+rVV10", "program": "our DFT code", "energy_above_hull_meV_per_atom": 23, "magnetic_order": "none"}, "notes_on_the_results": {"notes": ["No conductivity was calculated, since the Boltzmann equation needs every phonon to be real.", "There are imaginary modes at 4 of the 8 wavevectors that were calculated. The lowest calculated mode is 11i cm⁻¹ at the zone-boundary point q = (1, 0, 0) ≡ (0, 1, 0). It has 71% of its kinetic energy on I and 29% on K. K moves furthest. So the crystal would probably distort at 0 K, unless zero-point motion prevents it. Heat can make such a structure stable, which harmonic phonons can't show."]}, "run_times": {"this_property": ["Our DFT code, r²SCAN+rVV10 single point, 11 runs (7 atoms, 64 k-points): 20 to 33 s each on 4 vCPUs (Intel Xeon), summing to 5.4 min.", "Our DFT code, r²SCAN+rVV10 single point, 39 runs: from 10 s (14 atoms, 32 k-points) to 65 s (28 atoms, 16 k-points) on 16 vCPUs, summing to 17 min.", "Our DFT code, r²SCAN DFPT permittivity and Born charges with their ground state (7 atoms, 54 k-points, further k-points of its own for the field's response): 19 s on 16 vCPUs (Intel Xeon).", "phonopy, phonon spectrum and thermal properties from given force constants (7 atoms): 2 s on 4 vCPUs (AMD EPYC).", "phonopy, phonon density of states from given force constants (7 atoms): 1 s on 4 vCPUs (AMD EPYC).", "Together these used 5.1 vCPU-hours."]}}